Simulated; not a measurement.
{"formula": "Sc5AuZn4", "space_group": "P4/mmm", "property": "Bader charges", "method": {"name": "r²SCAN, with Bader's analysis of the density", "program": "our DFT code", "known_error": "In our tests on over 100 crystals, our DFT code's and VASP's mean charges of an element differed by 0.01 e in the median, and by about 0.3 e at most, in perchlorates, where our DFT code's match a calculation with all the electrons."}, "notes": ["Sites are numbered by element in the order of the structure's list, and are given only where an element's atoms differ by 0.05 e or more.", "A Bader charge is not an oxidation state: in a salt it's usually smaller, and in an alloy it also counts how the atoms share the space.", "Our own script averages the atoms' charges, and gives any maximum of the density on a bond between two like atoms of a non-metal or metalloid to those atoms.", "Electrons between the atoms, as in an electride, count as an atom's unless the density has a maximum there.", "The values leave out spin–orbit coupling."], "structure": {"cell": {"a": 3.35, "c": 16.61}, "sites": [["Sc", "1a", 0, 0, 0], ["Sc", "2g", 0, 0, 0.1992], ["Sc", "2g", 0, 0, 0.398], ["Au", "1d", 0.5, 0.5, 0.5], ["Zn", "2h", 0.5, 0.5, 0.1002], ["Zn", "2h", 0.5, 0.5, 0.2962]], "relaxed_in": "r²SCAN", "starting_structure": "a calculated one from the Alexandria database"}, "values": {"mean_charges_e": {"Sc": 1.49, "Au": -1.79, "Zn": -1.41}, "charges_of_unlike_sites_e": {"Sc1": 1.45, "Sc2": 1.44, "Sc3": 1.55, "Zn1": -1.44, "Zn2": -1.38}, "mean_basin_volumes_Å3": {"Sc": 12.0, "Au": 28.4, "Zn": 24.5}}, "ground_state": {"method": "r²SCAN", "program": "our DFT code", "energy_above_hull_meV_per_atom": 3, "magnetic_order": "none"}, "run_times": {"this_property": ["Our DFT code, r²SCAN single point with Bader charges (10 atoms, 484 k-points): 27 s on 4 vCPUs (AMD EPYC)."]}}